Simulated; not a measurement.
{"formula": "BaIn(BF4)F2", "space_group": "P1", "property": "second-order optical susceptibility", "method": {"name": "r²SCAN perturbation theory to third order, for the electrons at low frequency with the ions held", "program": "The DFT code, with our own scripts for the figures over directions", "known_error": "In our tests on 17 crystals with gaps over 1.5 eV in r²SCAN, a main entry was typically 15% from the one measured with infrared light and at worst 3 times it, in NaNO₂, and small entries were far rougher."}, "notes": ["The response has local fields but no excitons, and keeps r²SCAN's own gap, which is about 4.1 eV on its k-mesh, though a mesh can miss the band edges.", "d is half of χ⁽²⁾, in Voigt's notation with x along a, y along b and z normal to both. Symmetry, and Kleinman's at low frequency, gives the entries that aren't listed, and all change sign in the inverted crystal.", "A powder's d is Kurtz and Perry's root mean square over orientations, which ignores phase matching. The largest d is a size, without its sign.", "Miller's ratio is the powder's d over the cube of the mean linear susceptibility.", "The remaining notes are on the crystal's structure and ground state.", "The gap of a halide in r²SCAN is typically 25 to 35% too narrow, by our tests."], "caution": "The crystal's structure or ground state is in some doubt; see the notes after the results.", "structure": {"cell": {"a": 4.511, "b": 4.8, "c": 7.401, "alpha": 70.74, "beta": 73.52, "gamma": 90.17}, "sites": [["Ba", "1a", 0, 0, 0], ["In", "1a", 0.63, 0.7345, 0.6176], ["B", "1a", 0.2752, 0.3627, 0.2911], ["F", "1a", 0.1318, 0.5813, 0.8339], ["F", "1a", 0.2669, 0.202, 0.4864], ["F", "1a", 0.3943, 0.6591, 0.2364], ["F", "1a", 0.4608, 0.2396, 0.1544], ["F", "1a", 0.589, 1.0221, 0.8134], ["F", "1a", 0.9752, 0.361, 0.2693]], "relaxed_in": "r²SCAN", "starting_structure": "a calculated one from the Alexandria database"}, "values": {"powder_d_pm_per_V": 1.79, "largest_d_with_pump_and_harmonic_polarised_alike_pm_per_V": 4.28, "light_polarised_for_that_d": "at θ = 12° from z and φ = 156° from x", "d_pm_per_V": {"d33": 3.99, "d13": -0.78, "d23": 0.44, "d32": -0.35, "d16": 0.15, "d11": -0.14, "d31": 0.14, "d22": 0.13, "d12": 0.13, "d14": -0.01}, "refractive_indices_for_light_polarised": {"at θ = 52° from z and φ = −67° from x": 1.59, "at θ = 50° from z and φ = 64° from x": 1.597, "at θ = 63° from z and φ = 179° from x": 1.615}, "miller_ratio_pm_per_V": 0.47}, "ground_state": {"method": "r²SCAN", "program": "dft", "energy_above_hull_meV_per_atom": 52, "magnetic_order": "none"}, "notes_on_the_results": {"notes": ["The remaining notes are on the crystal's structure and ground state.", "The crystal's relaxation moved far from the starting structure."]}, "run_times": {"this_property": ["r²SCAN DFPT Raman tensors and χ⁽²⁾ with their ground state (9 atoms, 48 k-points, further k-points of its own for the field's response): 34 s on 16 vCPUs (AMD EPYC)."]}}